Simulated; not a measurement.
{"formula": "Ho2Se3", "space_group": "Fddd", "property": "lattice thermal conductivity", "of": {"temperature_K": 300}, "method": {"name": "the phonons' Boltzmann equation with three-phonon, four-phonon and isotope scattering, and wave-like tunnelling between branches, on forces from r²SCAN+rVV10", "program": "Our DFT code, phono3py 4.13 and FourPhonon 1.3, with our own scripts for the force constants", "known_error": "In our test of r²SCAN near 300 K on 44 crystals that are bonded in three dimensions, it lay typically 13% above single crystals' measured values and 50% above polycrystals', and one in ten was off by a factor of 2."}, "notes": ["The conductivity is a mean over directions, for the perfect lattice as it is at 0 K, whether or not that survives to this temperature.", "The force constants were fitted to the forces in 70 randomly displaced supercells, with Born charges found by perturbation theory in our DFT code with r²SCAN.", "The strongest bonds set the cubic forces' share, which says little of a loosely held atom.", "The carriers' medians are weighted by the heat that each mode carries, and that of the free path needn't be the product of the other two. These medians follow whichever modes still carry the heat, so more scattering can raise them.", "Branches are counted from the lowest at each wavevector.", "The phonons' mesh has 300 wavevectors, and a listed mode's share of the heat is that of all its equivalent wavevectors together. The modes nearest Γ also stand for the longer waves that the mesh misses, so their shares, and those of the lowest frequencies, depend on the mesh.", "Tunnelling between branches is in the conductivity, and is left out of the shares of the heat and of the medians.", "The 4f levels of Ho, which scatter phonons and hold heat in a real crystal, are left out.", "An element's sites are numbered in the order in which the structure lists them.", "Wavevectors q are in the reciprocal axes of the conventional cell.", "Our tests of these vibrations against measurement had no crystal with a partly filled 4f shell in the core.", "The remaining notes are on the crystal's structure and ground state.", "Ho is calculated as trivalent, with its 4f electrons held in the core, so their moment and levels are left out. Its PAW file is pslibrary's, regenerated with an added f projector that was set by agreement with VASP.", "The gap in r²SCAN+rVV10 is typically 20 to 30% too narrow, by our tests."], "structure": {"origin_choice": 2, "cell": {"a": 8.101, "b": 11.363, "c": 24.185}, "sites": [["Ho", "16g", 0.125, 0.125, 0.0409], ["Ho", "16g", 0.125, 0.125, 0.3776], ["Se", "16e", 0.369, 0.125, 0.125], ["Se", "32h", 0.1185, 0.3731, 0.2064]], "relaxed_in": "r²SCAN+rVV10", "starting_structure": "a calculated one from the Materials Project"}, "values": {"conductivity_W_per_m_K": 2.8, "conductivity_by_axis_W_per_m_K": {"a": 2.9, "b": 2.8, "c": 2.8}, "isotopically_pure_conductivity_W_per_m_K": 2.9, "conductivity_in_100_nm_grains_W_per_m_K": 1.6, "conductivity_by_axis_within_one_100_nm_grain_W_per_m_K": {"a": 1.7, "b": 1.6, "c": 1.6}, "frequency_below_which_heat_is_carried_in_100_nm_grains_cm-1": {"50%": 41, "90%": 96}, "percent_of_heat_by_the_lowest_three_branches_in_100_nm_grains": 52, "lattice_thermal_diffusivity_mm2_per_s": 2.0, "isochoric_heat_capacity_MJ_per_m3_K": 1.44, "heat_carriers": {"median_free_path_nm": 60, "median_speed_km_per_s": 1.8, "median_lifetime_ps": 28, "percent_of_heat_capacity_that_carries_half_the_heat": 0.73}, "frequency_below_which_heat_is_carried_cm-1": {"50%": 33, "90%": 77}, "percent_of_heat_by_frequency_cm-1": {"0 to 20": 26, "20 to 40": 40, "40 to 60": 18, "60 to 80": 7, "80 to 100": 4, "100 to 120": 2, "over 120": 4}, "percent_of_heat_by_branch": {"1": 29, "2": 20, "3": 19, "4": 8, "5": 8, "6": 2, "7 to 60": 15}, "modes_that_carry_the_most_heat": [{"branch": 2, "at": "q = (0, 1/5, 0)", "equivalent_wavevectors": 2, "frequency_cm-1": 12, "speed_km_per_s": 1.9, "lifetime_ps": 350, "percent_of_heat": 3.8}, {"branch": 1, "at": "q = (1/5, 0, 1/3)", "equivalent_wavevectors": 4, "frequency_cm-1": 18, "speed_km_per_s": 1.8, "lifetime_ps": 160, "percent_of_heat": 3.5}, {"branch": 1, "at": "q = (0, 0, 1/3)", "equivalent_wavevectors": 2, "frequency_cm-1": 9, "speed_km_per_s": 1.9, "lifetime_ps": 460, "percent_of_heat": 3.3}, {"branch": 1, "at": "q = (1/5, 0, 0)", "equivalent_wavevectors": 2, "frequency_cm-1": 16, "speed_km_per_s": 1.9, "lifetime_ps": 200, "percent_of_heat": 3.2}, {"branch": 1, "at": "q = (0, 1/5, 0)", "equivalent_wavevectors": 2, "frequency_cm-1": 11, "speed_km_per_s": 1.9, "lifetime_ps": 300, "percent_of_heat": 3.1}, {"branch": 3, "at": "q = (0, 0, 1/3)", "equivalent_wavevectors": 2, "frequency_cm-1": 18, "speed_km_per_s": 3.8, "lifetime_ps": 95, "percent_of_heat": 2.8}, {"branch": 3, "at": "q = (1/5, 1/5, 0)", "equivalent_wavevectors": 4, "frequency_cm-1": 33, "speed_km_per_s": 3.0, "lifetime_ps": 46, "percent_of_heat": 2.6}, {"branch": 3, "at": "q = (1/5, 1/5, 1/3)", "equivalent_wavevectors": 8, "frequency_cm-1": 38, "speed_km_per_s": 3.0, "lifetime_ps": 25, "percent_of_heat": 2.5}], "heat_capacity_weighted_anharmonic_linewidth_percent_of_frequency": 1.1, "cubic_forces_at_classical_thermal_displacements_percent_of_harmonic": 18, "four_phonon_percent_of_heat_carrying_phonons_scattering": 4, "tunnelling_percent_of_conductivity": 6}, "ground_state": {"method": "r²SCAN+rVV10", "program": "our DFT code", "energy_above_hull_meV_per_atom": 0, "magnetic_order_without_4f_moments": "none"}, "notes_on_the_results": {"notes": ["The conductivity would be 4% higher without four-phonon scattering, and 5% higher in the relaxation-time approximation.", "Our own correction for the longest sound waves, which phono3py's mesh samples poorly, gives 15% of the conductivity.", "The grains' walls are taken to scatter every phonon. The conductivity in grains includes 0.16 W/(m K) of tunnelling, which was calculated again with the walls' scattering added to the modes' widths. The values by axis within one grain include tunnelling.", "Tunnelling isn't calculated again for the mean values without four-phonon scattering and with one isotope of each element, but is held at 0.16 W/(m K).", "By the fitted force constants, the lowest optical mode at Γ is 38 cm⁻¹, moving the atoms mostly along b, with 70% of its kinetic energy on Ho (48% on Ho2 and 22% on Ho1) and 30% on Se (16% on Se1 and 14% on Se2); and the lowest mode of the waves that double the cell, at the zone-boundary point q = (0, 0, 1), is 24 cm⁻¹, moving the atoms mostly along b, with 62% of its kinetic energy on Ho (35% on Ho2 and 27% on Ho1) and 38% on Se (23% on Se2 and 15% on Se1). Under 40 cm⁻¹ the fit can be off by tens of cm⁻¹, and can hide a weak instability. A mode can be low because its atoms are heavy, so these shares needn't show which atom is held most loosely.", "A separate calculation of its harmonic spectrum, by frozen waves, found no imaginary mode at its own wavevectors."]}, "run_times": {"this_property": ["Drawing of randomly displaced supercells: 1 s on 4 vCPUs (Intel Xeon).", "Our DFT code, r²SCAN+rVV10 single point, 74 runs: from 16 s (80 atoms, 2 k-points) to 87 s (100 atoms, 2×2×2 k-mesh) on 16 vCPUs (AMD EPYC), summing to 45 min.", "Our DFT code, r²SCAN DFPT permittivity and Born charges with their ground state (20 atoms, 32 k-points, 64-point k-mesh for the field's response in a reduced basis): 8.0 min on 16 vCPUs (AMD EPYC).", "phono3py and FourPhonon, phonon Boltzmann transport with three-phonon scattering and randomly sampled four-phonon processes, after a fit of force constants to given forces (20 atoms, 300 three-phonon q-points): 3.8 min on 16 vCPUs (AMD EPYC).", "Together these used 15 vCPU-hours."]}}